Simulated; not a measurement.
{"formula": "Hf2VNi9", "space_group": "P4/mmm", "property": "magnetocrystalline anisotropy and orbital moments", "method": {"name": "r²SCAN with spin–orbit coupling, in the projected form, by second variation, summed by tetrahedra", "program": "dft", "known_error": "On 20 ferromagnetic metals in our tests, given their measured structures and orders, it had the measured easy direction for 16 and the anisotropy constant within a factor of two for 10, but another order can reverse its sign. r²SCAN has no unique form for spins that can tilt. On 60 random magnets with small cells, in the DFT code but with smearing, older PAW data and coarser k-meshes, the spin–orbit part in its multicollinear form, which we trust less, differed from the projected form's by a median of 21%, and had the other sign for 6. In the projected form, second variation came within 10% of self-consistent runs for 56 of the 58 of those that had both."}, "notes": ["With so heavy an element, second variation can be a third off a self-consistent result.", "The anisotropy is for 0 K, and includes the dipolar energy. We haven't tested the orbital moments against measurements.", "An element's sites are numbered as they come in the structure.", "The remaining notes are on the crystal's structure and ground state.", "r²SCAN can give a metal moments that are too large, or that the real one lacks, and can choose the wrong order."], "caution": "The crystal's structure or ground state is in some doubt; see the notes after the results.", "values": {"anisotropy_constant_MJ_per_m3": -0.19, "anisotropy_energy_meV_per_magnetic_atom": -0.17, "easy_plane_at_right_angles_to": "c", "direction_is_clear_of_the_k_point_error": true, "spin_magnetisation_T": 0.11, "orbital_moments_μB": {"spins along c": {"V": -0.015, "Ni1": 0.016}, "spins along a": {"V": -0.001, "Ni1": 0.013}}}, "structure": {"cell": {"a": 3.648, "c": 10.895}, "sites": [["Hf", "2g", 0, 0, 0.3281], ["V", "1a", 0, 0, 0], ["Ni", "1c", 0.5, 0.5, 0], ["Ni", "2e", 0, 0.5, 0.5], ["Ni", "2h", 0.5, 0.5, 0.3288], ["Ni", "4i", 0, 0.5, 0.1567]], "relaxed_in": "r²SCAN", "starting_structure": "a calculated one from the Alexandria database"}, "ground_state": {"method": "r²SCAN", "program": "dft", "energy_above_hull_meV_per_atom": 58, "magnetic_order": "ferromagnetic", "kind_of_order_is_decided_in_this_method": false}, "notes_on_the_results": {"notes": ["Spin–orbit coupling is added to the collinear state by second variation. In r²SCAN the spin moments within atomic spheres are V 1.13, Ni1 −0.16, Ni4 0.06 μB.", "The spins lie in the plane at right angles to c. Along c they cost 0.170 meV per magnetic atom more, so K = −0.188 MJ/m³, to within about 0.053 from the k-points and how they are summed.", "In meV per magnetic atom, the energy along a less that along c is made of −0.117 from spin–orbit coupling in second variation with smearing, −0.048 from removing the smearing and −0.005 from the dipolar fields between the atoms (without a sample's shape). Half the change in each element's spin–orbit energy is Hf −0.090, V +0.037, Ni −0.065. That splits what two elements cause together equally between them, and would add up to the first part if second order were exact.", "Orbital moments are means over a site's atoms, projected on orthogonalised (Löwdin) atomic orbitals, in second variation, and positive where parallel to the atom's spin.", "The anisotropy field 2|K|/M would be 4.5 T, but no field, magnetic hardness or energy product is given as a value where μ₀M is under 0.2 T.", "The dipolar part is summed over the spin density of the run without spin–orbit coupling. It leaves out each atom's field on itself, taking an atom to be all the points that lie nearest to it.", "In its projected form, r²SCAN sees the spin density only along the direction that is being tested, so a tilt of the spins away from that direction has no exchange field.", "The finest k-mesh has 2,304 points. The directions' energies are summed on it by tetrahedra, which have no smearing but converge more slowly with the k-mesh. The density, the spin and orbital moments and the elements' shares have a Gaussian smearing of 0.1 eV. The PAW data and the cutoff, of 528 eV, are the defaults of the DFT code.", "The remaining notes are on the crystal's structure and ground state.", "The magnetic order is undecided, since the lowest states are too close to rank with confidence."]}, "run_times": {"this_property": ["r²SCAN single point (12 atoms, 288 k-points, spin-polarised): 45 s on 4 vCPUs (Intel Xeon).", "NumPy and SciPy, dipolar sum over the spin density: 9 s on 4 vCPUs (Intel Xeon).", "r²SCAN single point with force-theorem magnetic anisotropy, continued from the converged state (12 atoms, 288 k-points, 2,304-point k-mesh for the non-self-consistent bands, spin-polarised): 9.8 min on 4 vCPUs (Intel Xeon).", "Together these used 43 vCPU-minutes."]}}